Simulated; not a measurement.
{"property": "migration barrier of a dopant or an impurity", "host": "SiO2", "host_structure": "α-quartz", "guest": "S", "defect": "interstitial S", "charge": 0, "unpaired_electrons": 0, "choice_of_charge": "A rough first look in r²SCAN tried the charges +2, 0 and −2. This one was taken as the lowest of those over part of the gap. It needn't be the stable one at a given Fermi level.", "definition": "The highest point of the lowest path that was found on which the guest can travel without end in at least one direction, counted from the defect's lowest form (a form is a relaxed local minimum), at a fixed charge and spin. As for diffusion in equilibrium, the path needn't pass through that form, though a guest that starts there has to get out of it first. The guest may take a host atom's site while that atom stays beside it (within 3.3 Å for the lowest form, unless the path has a lower one, and about 4.7 Å on the way, or 0.3 Å more in the larger cell). It leaves out the energy to form the defect, and any trapping at others.", "method": "Plane-wave PAW DFT in our DFT code, on the host's r²SCAN lattice, with the supercell fixed and all atoms free. Forms were relaxed from many starts and joined by climbing-image elastic bands, in r²SCAN at 420 eV, in 72 sites with one mean-value k-point. The search then went on from its low forms and hops in 243 sites with the Γ point. In all it took 198 relaxations and 164 bands in r²SCAN. r²SCAN's barrier is from single points on the deciding structures, at 520 eV with one mean-value k-point. HSE06's adds to each of those the change from r²SCAN to HSE06 in the 72-site cell, where both relaxed the forms and the bands. HSE06 had no search of its own. The barrier has no spin polarisation. Single points at 420 eV, with the searches' k-points, then tested the lowest form and the highest saddle against r²SCAN's triplet and, if that lay under 2.5 eV above, against a start with opposite spins. Warnings about magnetism can come from those. There is no zero-point, thermal, spin–orbit or added dispersion term.", "known_errors": "Against measured barriers of interstitials, r²SCAN missed 13 in covalent semiconductors, mostly silicon, by 0.11 eV on average (at worst 0.75 too low); 5 of H, Li and He in TiO₂, SnO₂ and In₂O₃ by 0.42 eV on average (at worst 1.15 too low); and 10 loosely measured ones, most in nitrides, by 0.43 eV on average (at worst 1.15 too low). HSE06 did about as well. None was of a halogen or in HfO₂, ZrO₂ or Al₂O₃, and a measured barrier can include trapping or be along a harder direction. The search can miss a lower form or path. A second one, with other random starts and twice the effort, moved 3 of 97 barriers by over 0.1 eV. VASP, on the same structures, came within 0.02 eV of 18 r²SCAN barriers of closed-shell defects in hosts with a gap, on average, and 0.11 at worst.", "migration_barrier_eV": {"r2SCAN": 1.01, "HSE06": 1.02}, "r2SCAN_barrier_is_for_travel": "along [0 0 1]", "directions": {"about": "These are r²SCAN's as relaxed, and those by extent count from form A. Directions and planes are in the conventional cell, and stand for their equivalents, which together may span more dimensions than one path does. All but the lowest had a lighter search, and so are upper bounds.", "r2SCAN_barriers_by_extent_of_travel_eV": {"along [0 0 1]": 1.01, "in all three dimensions": 1.6}}, "path": {"about": "Structures and energies here are r²SCAN's as relaxed, before the final single points, and energies count from form A. A letter stands for all of a form's copies by symmetry, and a hop may be taken either way. Up to five of the lowest forms are listed, with those on the path. Other atoms than those named may lie well off their sites.", "forms": {"A": {"r2SCAN_energy_eV": 0.0, "is": "S 1.0 Å from a site of O. Nearest to the guest are 1 O at 1.69 Å and 1 Si at 2.07 Å."}, "B": {"r2SCAN_energy_eV": 0.25, "is": "S 0.9 Å from a site of O. Nearest to the guest are 1 O at 1.67 Å and 1 Si at 2.07 Å."}, "C": {"r2SCAN_energy_eV": 0.26, "is": "S 0.8 Å from a site of O, with a displaced O atom 1.7 Å from it. Nearest to the guest are 1 O at 1.69 Å and 1 Si at 2.07 Å."}, "D": {"r2SCAN_energy_eV": 0.29, "is": "S 0.8 Å from a site of O, with a displaced O atom 1.7 Å from it. Nearest to the guest are 1 O at 1.66 Å and 1 Si at 2.09 Å."}, "E": {"r2SCAN_energy_eV": 0.43, "is": "S 0.7 Å from a site of O, with a displaced O atom 1.7 Å from it. Nearest to the guest are 1 O at 1.68 Å and 1 Si at 2.09 Å."}}, "hops": [{"hop": 1, "between": ["B", "B"], "largest_moves": "S by 2.4 Å", "r2SCAN_energies_along_it_eV": [0.25, 0.26, 0.35, 0.77, 1.01, 0.96, 0.97, 0.82, 0.48, 0.3, 0.25], "is_the_highest": true}], "a_sequence_of_hops_that_repeats": [1], "at_the_highest_saddle": "Nearest to the guest are 1 O at 1.89 Å and 1 O at 2.25 Å.", "r2SCAN_top_of_the_lowest_path_found_that_passes_through_A_as_relaxed_eV": 1.07}, "r2SCAN_as_relaxed_by_sites_in_the_supercell_eV": {"72": 0.88, "243": 1.01, "72, for the larger cell's form and saddle": 0.88}, "structures": {"about": "The cells are the host's r²SCAN ones. The atoms are those within 4.5 Å of the guest, in Å from it, as r²SCAN relaxed them. The saddle needn't lie beside the lowest form.", "space_group": "P3_221 (154)", "conventional_cell_ang": [[4.921, 0.0, 0.0], [-2.46, 4.262, 0.0], [0.0, 0.0, 5.416]], "supercell_ang": [[-7.381, 12.785, 0.0], [-7.381, -12.785, 0.0], [0.0, 8.523, 16.249]], "lowest_form": ["S 0.00 0.00 0.00", "O -0.82 0.77 -1.25", "Si -1.76 -0.35 1.03", "Si -0.16 2.25 -1.44", "O -1.08 -0.99 2.34", "O 2.60 -1.31 0.05", "O -2.69 -1.33 0.15", "O 2.54 1.00 1.33", "O 1.36 2.02 -1.90", "O -2.62 0.96 1.40", "O -0.17 3.13 -0.09", "O 1.34 -1.86 -2.27", "O -1.16 -2.52 -1.73", "O -0.11 -3.25 1.38", "Si 3.48 -0.11 0.64", "Si 2.36 -2.39 -1.13", "Si -0.24 -2.32 2.69", "Si -0.13 -2.08 -2.90", "Si -2.63 -2.36 -1.10", "O -0.60 -0.72 -3.62", "O 1.23 -1.92 3.21", "O -1.15 2.85 -2.56", "Si 2.35 2.14 2.44", "O -1.11 2.36 3.09", "O 1.78 -3.74 -0.45", "O 1.34 1.63 3.60", "Si -2.60 2.15 2.50", "O 1.76 3.47 1.75", "Si 0.85 4.17 0.62", "O -3.50 1.79 -1.78", "O 4.32 0.54 -0.58"], "highest_saddle": ["S 0.00 0.00 0.00", "O -0.59 -1.56 0.90", "O 0.84 1.68 -1.23", "Si -1.95 -1.63 -0.10", "Si 1.75 0.46 -1.90", "Si 0.74 -1.94 1.83", "O -0.27 2.62 1.09", "O -2.78 -0.36 -0.63", "O 0.87 -0.60 -2.74", "O 2.82 -0.16 -0.86", "Si 0.79 2.88 -0.10", "O 2.06 -2.08 0.94", "O 0.85 -0.81 2.96", "O -1.62 -2.61 -1.33", "O -2.15 1.12 2.33", "Si 3.15 -1.57 -0.15", "Si -1.76 2.55 1.69", "O 2.63 1.04 2.33", "O -2.20 1.03 -2.89", "O 2.26 3.00 0.55", "O -2.93 -2.34 0.97", "Si -3.36 0.45 -1.91", "Si 1.74 0.42 3.52", "O -2.78 2.93 0.50", "O 0.33 -3.35 2.47", "O 2.67 1.16 -3.04", "Si 0.78 -1.82 -3.77", "Si -0.69 -3.78 -1.92", "O 0.38 4.23 -0.86", "Si 3.20 2.42 1.73", "O 0.30 -3.17 -3.04", "O 3.23 -2.70 -1.29", "O 0.18 -4.40 -0.70", "O 0.77 1.55 4.13"]}, "warnings_in_any_run_including_those_set_aside": {"cutoff_below_recommended": "The cutoff of 420 eV is below the recommended 500 eV.", "neb_end_point": "The first end point is at least 0.026 eV higher than another geometry on the same side of the energy maximum, so the barrier from this end point is underestimated.", "barrier_in_doubt": "The path is highest at an end point, so it has no barrier, to the accuracy of force_tolerance."}, "run_times": ["a first look at one charge, with several r²SCAN relaxations side by side, in our DFT code (73 atoms): 216 s on 16 vCPUs (AMD EPYC).", "a stretch of the search, which is many r²SCAN relaxations and elastic bands, in our DFT code, 4 runs (73 to 244 atoms): 1,681 to 7,338 s each on 16 vCPUs (AMD EPYC).", "r²SCAN single point, in our DFT code, 2 runs (73 atoms): 12 to 13 s each on 16 vCPUs (AMD EPYC).", "r²SCAN single point, at the higher cutoff and on the finer mesh, in our DFT code, 5 runs (244 atoms): 45 to 64 s each on 16 vCPUs (AMD EPYC).", "relaxations in r²SCAN and then in HSE06, in our DFT code (73 atoms): 64 s on 16 vCPUs (AMD EPYC).", "elastic bands in r²SCAN and then in HSE06, with their ends' relaxations, in our DFT code, 4 runs (73 atoms): 251 to 330 s each on 16 vCPUs (AMD EPYC).", "HSE06 single point, in our DFT code (73 atoms): 38 s on 16 vCPUs (AMD EPYC).", "r²SCAN single points that test a closed shell against spin-polarised states, in our DFT code, 3 runs (73 to 244 atoms): 31 to 121 s each on 16 vCPUs (AMD EPYC)."]}